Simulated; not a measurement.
{"formula": "Ba2NiBr6", "space_group": "P2_1/c", "property": "Bader charges", "method": {"name": "r²SCAN+U+rVV10 (U = 2.4 eV on Ni), with Bader's analysis of the density", "program": "our DFT code", "known_error": "In our tests on over 100 crystals, our DFT code's and VASP's mean charges of an element differed by 0.01 e in the median, and by about 0.3 e at most, in perchlorates, where our DFT code's match a calculation with all the electrons."}, "notes": ["A Bader charge is not an oxidation state: in a salt it's usually smaller, and in an alloy it also counts how the atoms share the space.", "Our own script averages the atoms' charges, and gives any maximum of the density on a bond between two like atoms of a non-metal or metalloid to those atoms.", "The remaining notes are on the crystal's structure and ground state.", "In our tests on five chlorides and bromides, the gap in r²SCAN with a U was up to 1.5 eV too narrow.", "r²SCAN+U+rVV10 can choose the wrong magnetic order, or give one to a crystal that really has none."], "structure": {"cell": {"a": 6.919, "b": 7.962, "c": 12.122, "beta": 123.86}, "sites": [["Ba", "4e", 0.2839, 0.0967, 0.744], ["Ni", "2a", 0, 0, 0], ["Br", "4e", 0.1679, 0.0101, 0.2472], ["Br", "4e", 0.2138, 0.7109, 0.0407], ["Br", "4e", 0.3493, 0.1713, 0.0396]], "relaxed_in": "r²SCAN+U+rVV10 (U = 2.4 eV on Ni)", "starting_structure": "a calculated one from the Alexandria database"}, "values": {"mean_charges_e": {"Ba": 1.57, "Ni": 1.02, "Br": -0.69}, "mean_basin_volumes_Å3": {"Ba": 26.8, "Ni": 11.3, "Br": 35.4}}, "ground_state": {"method": "r²SCAN+U+rVV10", "program": "our DFT code", "energy_above_hull_meV_per_atom": 16, "magnetic_order": "antiferromagnetic"}, "run_times": {"this_property": ["Our DFT code, r²SCAN+U+rVV10 single point with Bader charges (18 atoms, 72 k-points, spin-polarised): 1.8 min on 16 vCPUs (Intel Xeon)."]}}